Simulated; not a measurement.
{"formula": "TlCaTeI", "space_group": "R3m", "property": "refractive index and optical absorption", "method": {"name": "r²SCAN+rVV10 by independent particles, moved to HSE06's gap, without excitons, local fields, phonons or spin–orbit coupling", "program": "dft", "known_error": "In our tests on 54 crystals with direct gaps over 1.2 eV, it missed the refractive index measured below the gap by 3% on average, while Abbe numbers were about a quarter too high, and absorption near the edge was often only half the measured."}, "notes": ["Local fields would lower the index and the absorption most for light polarised perpendicular to its layers. In our tests on four layered semiconductors, that index less the one within the layers was 0.2 to 0.6 too high, so a large birefringence may be half the real one, and a small one many times too small or of the wrong sign. If p, d or f levels of Tl, Te and I form a band edge, spin–orbit coupling mixes them, which can shrink the spread between polarisations.", "The onsets share the error of HSE06's gap. In our tests on ten halides of Tl or Pb, HSE06 without spin–orbit coupling missed the measured gap by 0.3 eV on average, either way.", "In our tests on five halides of Tl or Pb, HSE06's gap with the coupling was 0.4 to 1.0 eV narrower than the measured one.", "Coordinates of k are in the reciprocal axes of the conventional cell.", "The remaining notes are on the crystal's structure and ground state.", "Without spin–orbit coupling, the gap in r²SCAN+rVV10 of a halide of Tl or Pb is typically about 10% too narrow.", "With spin–orbit coupling a gap in r²SCAN+rVV10 is usually too narrow, so it needn't be nearer the real one than the gap without."], "caution": "Some of these results are doubtful; see the notes after them.", "structure": {"cell": {"a": 4.51, "c": 25.328}, "sites": [["Tl", "3a", 0, 0, 0], ["Ca", "3a", 0, 0, 0.1878], ["Te", "3a", 0, 0, 0.5886], ["I", "3a", 0, 0, 0.7801]], "relaxed_in": "r²SCAN+rVV10", "starting_structure": "a calculated one from the Alexandria database"}, "values": {"refractive_index_at_long_wavelengths": 2.45, "electronic_permittivity": 6.0, "refractive_index_at_589_nm": 2.66, "refractive_index_at_589_nm_by_polarisation": {"across c": 2.64, "along c": 2.7}, "birefringence_at_long_wavelengths": 0.049, "birefringence_at_589_nm": 0.053, "abbe_number": 8.7, "onset_of_direct_absorption_at_1_per_μm_eV": 3.36, "onset_above_band_gap_eV": 0.72, "onset_of_direct_absorption_at_10_per_μm_eV": 3.53, "direct_absorption_at_589_nm_per_μm": 0, "efficiency_of_an_ideal_solar_cell_0.5_μm_thick_by_direct_absorption_percent": 2.3}, "ground_state": {"method": "r²SCAN+rVV10", "program": "dft", "energy_above_hull_meV_per_atom": 34, "magnetic_order": "none"}, "notes_on_the_results": {"notes": ["Every transition is moved up by 0.18 eV, which makes the least direct gap 2.98 eV, as in HSE06. The band gap in HSE06 is 2.64 eV, and without phonons nothing is absorbed between the two.", "The transition across r²SCAN+rVV10's least direct gap, at the zone-boundary point k = (0, 0, 1.5), is allowed: its Kane energy 2|p|²/m is 2.09 eV, as a mean over polarisations (0.00 across c and 6.3 along c).", "Direct absorption that is under 1 per μm, but can still matter in a thick piece, begins at the least direct gap of 2.98 eV.", "Some polarisation reaches 1 per μm at 3.06 eV, and at 3.45 eV all of them do, a spread of 0.39 eV. By axis, it is first reached at 3.45 eV across c and 3.06 eV along c.", "Up to 10 eV, the mean ε₂, smoothed by 0.1 eV, has peaks of 10 at 3.8 eV, 12 at 4.3 eV, 12 at 5.2 eV and 4.4 at 8.0 eV.", "Sunlight (AM1.5G) offers 4.6 mA/cm² above the band gap of 2.64 eV, of which a film 500 nm thick on a mirror, with no reflection at its front, absorbs 1.1 by direct transitions. With only the radiative loss of a perfect absorber with that gap, a film's efficiency would be 2.3%. With so indirect a gap a real film also absorbs with a phonon's help, as silicon does, and could be far more efficient.", "Spin–orbit coupling, which is left out, narrows the least direct gap by 0.32 eV, and may move the onsets by as much. The Abbe number would be lower, with the edge so near to blue light. A solar cell's efficiency could be far from this one."]}, "run_times": {"this_property": ["HSE06 single point with band energies (4 atoms, 64 k-points, bands at 3 k-points): 21 s on 16 vCPUs (Intel Xeon).", "r²SCAN+rVV10 single point with independent-particle optics (4 atoms, 108 k-points, 59 bands, k·p interpolation between the k-points): 38 s on 4 vCPUs (Intel Xeon).", "r²SCAN+rVV10 single point with independent-particle optics (4 atoms, 108 k-points, 1 k-point for the optics, 16 empty bands): 24 s on 4 vCPUs (Intel Xeon).", "Together these used 9.7 vCPU-minutes."]}}